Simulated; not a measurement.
{"formula": "BiMg2MnO6", "space_group": "Cmcm", "property": "band gap and magnetic moments under pressure", "method": {"name": "r²SCAN+U (U = 1.7 eV on Mn), from cells of slightly less and more volume with the shape and atoms relaxed, at 0 K", "program": "dft", "known_error": "In our tests of r²SCAN on nine mostly stiff crystals without moments, the gap's dE/d ln V was on average 1.0 eV from the measured one and its dE/dP 7 meV per GPa, though a soft crystal's error per GPa can be many times that, and those tests say nothing of a magnet's slopes."}, "notes": ["The slopes leave out spin–orbit coupling, which can change them.", "The remaining notes are on the crystal's structure and ground state.", "In our tests on oxides, the gap in r²SCAN with a U missed measured ones by 0.5 eV on average, and was about as often too wide as too narrow.", "r²SCAN+U can choose the wrong magnetic order, or give one to a crystal that really has none."], "caution": "Some of these results are doubtful; see the notes after them.", "values": {"gap_slope_with_pressure_meV_per_GPa": null, "gap_slope_with_log_volume_eV": null, "least_direct_gap_slope_with_log_volume_eV": null, "log_moment_slope_with_log_volume": null, "hydrostatic_bulk_modulus_GPa": null}, "structure": {"cell": {"a": 7.913, "b": 12.197, "c": 5.409}, "sites": [["Bi", "4c", 0, 0.0941, 0.25], ["Mg", "8g", 0.1942, 0.4104, 0.25], ["Mn", "4c", 0, 0.6965, 0.25], ["O", "8e", 0.1687, 0, 0], ["O", "8f", 0, 0.3839, 0.0082], ["O", "8g", 0.1738, 0.7729, 0.25]], "relaxed_in": "r²SCAN+U (U = 1.7 eV on Mn)", "starting_structure": "a calculated one from the Open Quantum Materials Database"}, "ground_state": {"method": "r²SCAN+U", "program": "dft", "energy_above_hull_meV_per_atom": 135, "band_gap_eV": 2.11, "band_gap_with_spin_orbit_eV": 2.11, "magnetic_order": "antiferromagnetic", "kind_of_order_is_decided_in_this_method": false}, "notes_on_the_results": {"notes": ["Under pressure the cell has a strain that costs next to nothing, so no slope is given.", "Its elastic constants didn't settle whether the structure is mechanically stable, and these results are for it with its symmetry kept.", "The remaining notes are on the crystal's structure and ground state.", "The magnetic order is undecided, since the lowest states are too close to rank with confidence.", "The gap depends on the order: in r²SCAN+U and on the same k-points, another state, with a net moment of 2.0 μB per formula unit, has a gap that is 0.44 eV narrower."]}, "run_times": {"this_property": ["r²SCAN+U relaxation in a fixed cell, 7 runs (40 atoms, 75 k-points, spin-polarised): from 87 s (4 steps) to 5.5 min (10 steps) on 16 vCPUs, summing to 20 min."]}}